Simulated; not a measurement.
{"formula": "Sr2RhRuO6", "space_group": "R-3", "property": "band gap", "method": {"name": "HSE06, without phonons or spin–orbit coupling", "program": "dft", "known_error": "In our one test on a magnet of a 4d or 5d metal HSE06's gap was about 2 eV wider than the measured one, and in 44 magnetic insulators of 3d metals it missed by 0.7 eV on average."}, "notes": ["The least direct gap is taken within one spin.", "HSE06's band edges were sought on its k-mesh, at points where the ground state's bands lie at or near their edges, and where its own levels pointed to a narrower gap. So a place that symmetry doesn't fix is usually taken from those bands, and is only rough.", "Coordinates of k are in the reciprocal axes of the conventional cell.", "The remaining notes are on the crystal's structure and ground state.", "r²SCAN can choose the wrong magnetic order, or give one to a crystal that really has none."], "caution": "Some of these results are doubtful; see the notes after them.", "values": {"band_gap_eV": 1.33, "gap_type": "indirect", "valence_top_at": "near k = (0.2, 0.28, 1.25)", "conduction_bottom_at": "near k = (0.02, 0.23, 0.47)", "least_direct_gap_eV": 1.44, "least_direct_gap_at": "zone-boundary point k = (0, 0.5, 1)"}, "structure": {"cell": {"a": 5.618, "c": 13.327}, "sites": [["Sr", "6c", 0, 0, 0.2494], ["Rh", "3a", 0, 0, 0], ["Ru", "3b", 0, 0, 0.5], ["O", "18f", 0.0074, 0.4427, 0.2492]], "relaxed_in": "r²SCAN", "starting_structure": "a calculated one from the Alexandria database"}, "ground_state": {"method": "r²SCAN", "program": "dft", "energy_above_hull_meV_per_atom": 0, "band_gap_eV": 0.17, "magnetic_order": "ferromagnetic"}, "notes_on_the_results": {"notes": ["Both edges belong to the minority spin.", "HSE06 can hold up moments and open a false gap in a compound of a 4d or 5d metal that is really a metal, as many ruthenates and molybdates are.", "The remaining notes are on the crystal's structure and ground state.", "The ground state leaves out spin–orbit coupling, which is strong on Ru, and can change or remove the moments, and with them the order and any gap."]}, "run_times": {"this_property": ["HSE06 single point with band energies (10 atoms, 4×4×4 k-mesh, bands at 3 k-points, spin-polarised): 41 s on 16 vCPUs (AMD EPYC)."]}}